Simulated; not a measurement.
{"formula": "Tb4Si2O7S3", "space_group": "I4_1/amd", "property": "band gap", "method": {"name": "HSE06, without phonons or spin–orbit coupling", "program": "our DFT code", "known_error": "In our tests on six semiconductors with 4f electrons in the core, HSE06's gap was narrower than the measured one, mostly an edge of absorption, by 0.35 eV on average and by up to 0.6."}, "notes": ["Real 4f levels can lie within the gap, and absorb light below it.", "The remaining notes are on the crystal's structure and ground state.", "Tb is calculated as trivalent, with its 4f electrons held in the core, so their moment and levels are left out. Its PAW file is pslibrary's, regenerated with an added f projector that was set by agreement with VASP."], "values": {"band_gap_eV": 3.61, "gap_type": "direct", "valence_top_at": "Γ", "conduction_bottom_at": "Γ", "least_direct_gap_eV": 3.61}, "structure": {"origin_choice": 2, "cell": {"a": 11.689, "c": 13.694}, "sites": [["Tb", "16g", 0.1721, 0.4221, 0.875], ["Tb", "16h", 0, 0.0133, 0.3411], ["Si", "16h", 0, 0.1248, 0.0963], ["O", "8e", 0, 0.25, 0.148], ["O", "16h", 0, 0.0181, 0.1739], ["O", "32i", 0.1222, 0.1088, 0.0418], ["S", "4a", 0, 0.75, 0.125], ["S", "4b", 0, 0.25, 0.375], ["S", "16f", 0.3532, 0, 0]], "relaxed_in": "r²SCAN", "starting_structure": "a measured one from the Crystallography Open Database"}, "ground_state": {"method": "r²SCAN", "program": "our DFT code", "energy_above_hull_meV_per_atom": 0, "band_gap_eV": 3.06, "magnetic_order_without_4f_moments": "none"}, "notes_on_the_results": {"notes": ["The remaining notes are on the crystal's structure and ground state.", "Tb's filled 4f level can really lie above the anions' bands, and narrow the gap greatly. Tb₂O₃'s measured optical gap is 3.8 eV (quoted by Gillen et al., arXiv:1208.0503), while in our test HSE06 gave 5.1 with Tb's 4f shell frozen."]}, "run_times": {"this_property": ["Our DFT code, HSE06 single point with band energies (64 atoms, 2×2×2 k-mesh, bands at 2 k-points): 5.5 min on 32 vCPUs (AMD EPYC)."]}}